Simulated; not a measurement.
{"film": "WSi2", "face": "tetragonal WSi₂(112)", "precursor": "WBr5", "co_reactants": ["SiH2I2"], "about": "A calculated cycle of thermal atomic layer deposition (ALD), in growth on one face of the film itself, so it says nothing of nucleation on another material. Its values are calculated, and use a measurement only where they say so. The precursor and the process may never have been tried, and volatility wasn't calculated. * marks an adsorbed species, (g) a gas and (s) a solid. Formulas show which atoms are joined, and no multiple bonds.", "caveat": "In rev-vdW-DF2's tests of this slab with Cl, CO and an adatom, a finer k-mesh than the energies' moved an energy of adsorption by up to 0.005 eV (0.3%), a wider cell (where the site was the same) by 0.04 eV (2.4%), and more held layers by 0.09 eV (5.5%), where the percentages are of those energies' mean size. Its outer atoms shift off their symmetric places, in patterns that lie within 0.02 eV a cell of one another. The film is taken to be this form of the crystal, though it may grow in another, or be amorphous.", "series": ["Thermal ALD on tetragonal WSi₂(112) with SiH2I2, in which the metal's precursor changes", "Thermal ALD on tetragonal WSi₂(112) from WBr5, in which the co-reactant changes", "Thermal ALD from WBr5 and SiH2I2, in which the film or its face changes"], "conditions": "WBr5 at 10 Pa for 2 s, then SiH2I2 at 100 Pa for 10 s, each followed by 5 s in vacuum.", "method": {"slab": "The slab was cut from the crystal at rev-vdW-DF2's lattice (a = 3.226, c = 7.858 Å), and is 8.4 Å thick, with its lowest 57% of atoms held and Si outermost. In rev-vdW-DF2 it had the lowest surface energy of 19 endings of 9 low-index faces that aren't polar, each in its smallest cell, at chemical potentials midway between those of the film's equilibria with its two neighbouring solids.", "dft": "Plane-wave PAW DFT in our DFT code. Each adsorbed fragment and each step was calculated alone on a slab about 11 to 14 Å wide. Learned potentials proposed poses and paths, and rev-vdW-DF2 gave the structures and the adsorbates' harmonic vibrations. r²SCAN+rVV10, optB88-vdW and RPBE are single points on those. optB88-vdW is close kin to rev-vdW-DF2, so their agreement shows little. RPBE has no dispersion, and can leave a molecule unbound on those structures, which acts as a false barrier to its landing, so its kinetics means little for bulky precursors.", "network": "The steps were listed by rule: the loss of each ligand, the scissions of small fragments, chosen transfers of H and of ligands, and the ways to volatile products. A step outside that list may be faster. A metal complex or silane that any of our cycles doses is taken only in the pose in which it lands, even where a step makes it on the face. Some have a form that is lower by 0.2 to about 2 eV, so such a step can be far too slow.", "rates": "Harmonic transition-state theory, on the adsorbates' own modes less a saddle's lowest, with those under 50 cm⁻¹ raised to that, and ideal gases with their full entropy. There's no tunnelling, and equivalent paths count once. Diffusion and a molecule's landing in its adsorbed state are assumed to have no barrier. An atom joins or leaves a solid, with no barrier, as a bare adatom. On a flat face a lone one usually lies well above the solid, so the last ligand may leave more easily at a real step or island. A metal atom can also do so with one of the face's O, as at a kink, and in a further run with one halogen. Either can give etching, which may or may not be real. Where DFT's layers of a compound film's own elements, or of Al or Zn, gather into islands, atoms also pass straight between those and the solids, which can speed etching as well as growth, though a step's values are a lone adatom's. Other atoms first have to leave theirs.", "simulation": "Our own mean-field rate equations, with 15 sites a nm² and nothing fitted to measurements, ran from the clean face for up to 100 cycles. Residues can go on building up for thousands, so even a growth that isn't marked as still changing may later fall, or stop. By-products never return, one with a metal, Si or B but no C or H leaves no faster than its vapour pressure in that functional allows (where it isn't also a reactant, and the calculated solids and 100 Pa of O2 can make it up; RPBE's is often many powers of ten above the others', and can give false etching), and the face keeps its structure. In a cycle, residues stay on top and block the face, and a solid that their chemical potentials favour is only noted. The precursor was also run by itself, on the steps that all its cycles on this face share, and once more with its metal's carbides, nitrides, oxides and phosphides free to grow and one atomic layer of the film within reach. Any carbon of its own can also become graphite, with no barrier, in a third such run, and in no other. In those three its own O, and its N except on a nitride, are crowded as its other fragments are. No other solid has a surface of its own, so the model can miss the growth of an oxide that ends a real window. The cycles ended sooner only where they repeated exactly, or were very slow to integrate. Any others are marked as still changing if their deposit varied by over 5% plus 0.005 atoms a nm² in the last 30, unless they swing. A swing's mean can depend on the time steps. The metal and each calculated compound of the film's two elements can grow, with no barrier to nucleation or to mixing, though a bare metal atom reaches a compound only through its pure solid, and one atomic layer of the earlier film can react in each cycle, or in the whole of a reactant's run by itself. Many windows rest on that depth. Si or B that nothing takes up stays adsorbed, so its dose limits itself by assumption. Bare foreign adatoms that are under 1e-20 a site name no solid, unless the face also holds islands of them, or bare carbon chains. A gas whose solids weren't calculated is assumed to have another halide's vapour pressure: WBr3 takes WCl3's, WBr4 takes WCl4's, WI3 takes WCl3's and WI4 takes WCl4's. In rev-vdW-DF2 at 300 °C, 37 pairs of one metal's like chlorides, bromides and iodides, of which at least one was under 100 Pa, differed by a mean 0.8 powers of ten (6% of the free energy of vaporisation), and Mo's and Rh's fluorides by up to 4.", "crowding": "A fragment's binding weakens as in DFT's layers of it, or of one with the same two or more atoms other than H, and steeply beyond the densest, which a small cell can make too sharp for a large ligand. Any other, and NH3, is raised by the layer's spreading pressure times its van der Waals footprint, and if it's volatile by at most its binding. Any attraction in DFT's layers is left out, unless single atoms gather into islands. A gas with a calculated vapour pressure counts as volatile above 1e-4 Pa, a sharp switch that can itself start or stop the growth. Only this cycle's own layers lend their curves, so another cycle on this face may crowd the same fragment differently. A molecule that may lie on top of the layer takes almost no room, so one that evaporates slowly can pile up past a layer. A metal complex's saddle is raised as its reactants are, and any other by the mean of its two sides. There are no hydrogen bonds between unlike species, so NH3 and H2O are hindered too much. In 5678 of our rev-vdW-DF2 calculations of a fragment or a saddle in a layer of another, made after this rule was chosen, the mean rise was 0.52 eV, and 0.80 eV by this rule, whose mean error was 0.50 eV (77% of the rises' mean size). 40% of those layers were of O, CO, Cl or F, and 75% on pure metals. A full layer can jam, since a step's products need their whole size in it, which can give a false lack of growth. Growth can be very sensitive to those sizes: making one residue 7% smaller cut one cycle's a hundredfold, and giving fragments that differ only in H their own sizes, in place of one, moved some onsets by over 200 K, in several functionals alike. The model also assumes that H crowds only H, that bare metal atoms crowd only each other, that a co-reactant's own O, N, halogen, Si, B, Al or Zn species crowd only each other (but for O beside a halide or oxide precursor), and that all the rest crowd each other. In DFT's layers those groups do crowd each other. The assumption stands in for a real layer's defects and for reactions on top of it, so the groups' amounts can add up to more than a real face holds. One further run has a single group."}, "checks_against_measurements": ["This model missed our pass mark against published processes (70% of each outcome right, and temperatures within 50 K, better than guessing their median and 75% in order). So did an earlier version, whose cases guided its changes. It ran at its own doses, on flat faces, and is fitted to no case, but wasn't built blind to any. Growth counted, self-limited or not, at any temperature that the paper tried, unless one foreign solid stayed favoured. The figures are rev-vdW-DF2's. Its new cases are too few for a pass. Of 6 processes that grew the metal, it grew it in 3, but all of those are just old cases with one more dose. In 6 that grew an oxide or a nitride, it grew no metal, but nothing else either. For 7 precursors, its temperatures of decomposition were a mean 219 K from the published ones (42% of the absolute temperature; +162 K with its sign), or 120 K (23%; +40 K) if their carbon can become graphite, against 85 K for guessing their median. Many of the published ones are only upper bounds, and one is disputed. On the old cases, which are no test of the changes, it grew the metal in 19 of the 24 that did (RPBE in 4, and rev-vdW-DF2 in 2 if every adsorbate crowds every other), and wrongly in 3 of the 11 that didn't. It was off by 78 K (16%; +58 K) in 18 lowest reported temperatures of growth, against 47 K for guessing, and by 267 K (50%; +255 K) in 8 of decomposition, or 126 K (24%; +37 K) with graphite, against 86 K. Temperatures outside 50 to 650 °C count as those ends, and without graphite 9 of the 15 precursors didn't decompose below 650 °C. Most of the processes that grew the metal burn the ligands of Ru, Rh or Ir, and none confirms the model's growth from a chloride, or of a silicide or an aluminide.", "Against the tabulated enthalpies of 26 whole reactions of 12 precursors (halides, carbonyls and RuO₄), for each molecule of precursor, the mean absolute error was 1.57 eV (47% of the mean size) in rev-vdW-DF2, 1.59 (47%) in r²SCAN+rVV10, 1.94 (57%) in optB88-vdW and 1.76 (52%) in RPBE. Every one was too far uphill in every method, so the methods' spread doesn't show this error. VASP repeated three of them in all but RPBE, and was a further 0.05 to 0.36 eV uphill (2% to 13% of the error). In rev-vdW-DF2, 93 differences between them of over 0.3 eV (5.1 on average) were 15% off, and 95% had the right sign. So rev-vdW-DF2 missed our pass mark (0.5 eV and 15%). For 3 that burn two precursors' ligands, the mean absolute error was 5.53 eV (8.9% of the mean size) in rev-vdW-DF2, 4.46 (7.1%) in r²SCAN+rVV10, 5.67 (9.1%) in optB88-vdW and 4.88 (7.8%) in RPBE. So rev-vdW-DF2 missed our pass mark (the same).", "Against 15 barriers of small molecules on Ru, Rh, Ir and NiAl, derived from measurements (three are those of functionals that match molecular beams, one of them RPBE), the mean absolute error was 0.41 eV (46% of the mean size) in rev-vdW-DF2, 0.50 (55%) in r²SCAN+rVV10, 0.35 (39%) in optB88-vdW and 0.16 (18%) in RPBE. On average rev-vdW-DF2 put the 7 from the gas 0.56 eV (77%) too low, the 5 splittings on the surface 0.29 eV (31%) too low and the 3 recombinations 0.28 eV (22%) too high. In rev-vdW-DF2, 29 differences between them of over 0.2 eV (0.87 on average) were 58% off, and 86% had the right sign. So rev-vdW-DF2 missed our pass mark (0.2 eV and 25%, with differences under 50% off and 85% right in sign). RPBE met it. Trends between faces are barely tested. No measured case had a halogen, a precursor or a large ligand, or was on Mo or a silicide.", "Against 9 binding energies of H, O and small molecules on Ru, Rh and Ir, derived from measurements, the mean absolute error was 0.33 eV (29% of the mean size) in rev-vdW-DF2, 0.49 (43%) in r²SCAN+rVV10, 0.33 (29%) in optB88-vdW and 0.29 (25%) in RPBE. In rev-vdW-DF2, all of them were too strong. RPBE's error is mostly that of NH₃ and two alkanes, which it binds too weakly or not at all. In rev-vdW-DF2, 7 differences between them of over 0.2 eV (0.61 on average) were 25% off, and 100% had the right sign. So rev-vdW-DF2 missed our pass mark (0.2 eV and 25%, with differences under 50% off and 85% right in sign). Trends between faces are barely tested. No measured case had a halogen, a precursor or a large ligand, or was on Mo or a compound."], "this_network": {"fragments": 49, "steps": {"with a saddle": 58, "with no saddle on their lowest proposed path": 6, "with an estimated top": 4, "dropped, since a fragment of theirs falls apart by itself": 1}, "layers": 7}, "how_steps_are_given": "Each functional's list is the reaction energy and the barrier (electronic, in eV), and log10 of the rate constant per second at 200, 300 and 400 °C. All are for the bare face, and count from reactants that lie apart, so crowding changes them. A rate is the constant times each reactant's coverage, and a landing's is for one site at its dose's pressure. The bonds and the prefactor are rev-vdW-DF2's, and the prefactor goes with the electronic barrier at 300 °C. The lists of fastest steps rank only scissions, chosen transfers and desorption, and not additions or most other reverse steps, which may be faster.", "cycle": {"simulation": "rev-vdW-DF2's at 325 °C", "outcome": "self-limited growth, off the film's composition", "its last cycle's balance for each W atom, to two figures, without traces but with side reactions, which an endless supply of gas can make huge": "270 WBr5(g) + 1.5 SiH2I2(g) → 0.97 W(s) + 270 WBr4(g) + 0.25 SiBr4(g) + 0.053 SiBr3I(g) + 0.18 SiBr2I2(g) + 0.54 SiBrI3(g) + 0.47 SiBr2(g) + 140 Br2(g) + 0.3 H2(g) + 0.08 I2(g) + 1.6 HBr(g) + 0.84 HI(g)", "doubt": "For its gases to leave at 325 °C, the model's crowding has to weaken their binding: Br2's by at least 2.1 eV. On a real face they may stay, or react in another way.", "route": "One closed route along that cycle's net flows, for one unit of W. Others run beside it, so its net reaction needn't be the balance. By rev-vdW-DF2's free energies, about 1e-3 Pa of each by-product would stop it, and the model lets none build up. On balance this route takes up no SiH2I2.", "net": {"reaction": "WBr5(g) → W(s) + 5/2 Br2(g)", "electronic energy, and free energy at 200, 300 and 400 °C with each gas at 1 bar, in eV": {"rev-vdW-DF2": [3.13, 2.22, 2.04, 1.87], "r²SCAN+rVV10": [3.61, 2.7, 2.53, 2.36], "optB88-vdW": [3.35, 2.45, 2.27, 2.1], "RPBE": [3.13, 2.23, 2.05, 1.88]}, "agreement": "The functionals agree on the sign at 300 °C, where they differ by up to 0.49 eV, or 22% of its mean size.", "by_other_methods": {"about": "Enthalpy at 298 K, partly from measurement. The gases and the solid's free atoms are in each method, in Gaussians, with rev-vdW-DF2's vibrations. The atoms condense by their elements' measured enthalpies of sublimation (CRC Handbook, 2000), and a compound forms from its elements in rev-vdW-DF2. It has no spin–orbit coupling, whose lowering of a heavy atom would put deposition further downhill. No rate or simulation uses it. Against the tabulated enthalpies of 12 reductions of gaseous halides and oxides by H₂, the mean absolute error was 0.46 eV (20% of the mean size) in ωB97M-V, 0.55 (23%) in ωB97M(2) and 0.35 (15%) in CCSD(T). So ωB97M-V missed our pass mark (0.5 eV and 15%). On the 26 reactions by which the slabs' methods were checked, the mean absolute error was 0.72 eV (21% of the mean size) in ωB97M-V, 0.85 (25%) in ωB97M(2) and 0.32 (9.4%) in CCSD(T). On the 3 that burn ligands, the mean absolute error was 1.68 eV (2.7% of the mean size) in ωB97M-V, 1.68 (2.7%) in ωB97M(2) and 0.32 (2.1%) in CCSD(T) (on the 1 that gave a value). No scored case had Rh or Ir.", "enthalpy_at_25_°C_eV": {"CCSD(T)": 3.06, "ωB97M-V": 2.52, "ωB97M(2)": 3.44}}}, "doses": [{"dose": "WBr5", "sum": "WBr5(g) + 3 Br* → WBr3* + 5/2 Br2(g)", "steps": [{"step": "WBr5(g) → WBr5*", "rev-vdW-DF2": [-3.42, 0.0, 3.5, 3.5, 3.4], "r²SCAN+rVV10": [-3.75, 0.0, 3.5, 3.5, 3.4], "optB88-vdW": [-3.39, 0.0, 3.5, 3.5, 3.4], "RPBE": [-1.75, 0.0, 3.5, 3.5, 3.4]}, {"step": "WBr5* → WBr4* + Br*", "rev-vdW-DF2": [-0.63, 0.11, 11.5, 11.7, 11.9], "r²SCAN+rVV10": [-0.44, 0.09, 11.8, 11.9, 12.1], "optB88-vdW": [-0.63, 0.09, 11.7, 11.9, 12.0], "RPBE": [-0.63, 0.0, 13.0, 12.9, 12.9], "bonds_at_the_saddle": "W–Br 3.55 Å", "log10_prefactor": 12.7}, {"step": "WBr4* → WBr3* + Br*", "note": "In DFT further bonds parted beyond its top.", "rev-vdW-DF2": [-2.06, 0.04, 12.0, 12.0, 12.1], "r²SCAN+rVV10": [-2.39, 0.0, 12.5, 12.5, 12.4], "optB88-vdW": [-1.94, 0.04, 11.9, 12.0, 12.1], "RPBE": [-2.34, 0.05, 11.8, 11.9, 12.0], "bonds_at_the_saddle": "W–Br 2.88 Å", "log10_prefactor": 12.4}, {"step": "2 Br* → Br2(g)", "times": "5/2", "note": "No minimum was found for Br2*, whose pieces stand for it.", "rev-vdW-DF2": [4.09, 4.09, -27.8, -20.3, -15.1], "r²SCAN+rVV10": [4.5, 4.5, -32.1, -23.9, -18.2], "optB88-vdW": [4.14, 4.14, -28.3, -20.8, -15.5], "RPBE": [3.61, 3.61, -22.7, -16.2, -11.6], "log10_prefactor": 15.6}]}, {"dose": "SiH2I2", "sum": "WBr3* → W(s) + 3 Br*", "steps": [{"step": "WBr3* → WBr2* + Br*", "rev-vdW-DF2": [-0.24, 0.18, 10.4, 10.7, 11.0], "r²SCAN+rVV10": [-0.29, 0.19, 10.3, 10.7, 10.9], "optB88-vdW": [-0.27, 0.18, 10.4, 10.8, 11.0], "RPBE": [-0.44, 0.15, 10.7, 11.0, 11.2], "bonds_at_the_saddle": "W–Br 3.07 Å", "log10_prefactor": 12.3}, {"step": "WBr2* → WBr* + Br*", "rev-vdW-DF2": [-0.28, 0.38, 8.4, 9.1, 9.6], "r²SCAN+rVV10": [-0.3, 0.5, 7.1, 8.0, 8.7], "optB88-vdW": [-0.31, 0.37, 8.5, 9.2, 9.6], "RPBE": [-0.46, 0.4, 8.1, 8.8, 9.4], "bonds_at_the_saddle": "W–Br 2.78 Å", "log10_prefactor": 12.4}, {"step": "WBr* → W* + Br*", "rev-vdW-DF2": [0.99, 1.19, -0.3, 1.9, 3.5], "r²SCAN+rVV10": [1.06, 1.33, -1.7, 0.8, 2.5], "optB88-vdW": [0.98, 1.19, -0.3, 1.9, 3.5], "RPBE": [1.03, 1.29, -1.3, 1.1, 2.8], "bonds_at_the_saddle": "W–Br 3.35 Å", "log10_prefactor": 12.4}, {"step": "W* → W(s)", "reaction_energy_eV": {"rev-vdW-DF2": -1.45, "r²SCAN+rVV10": -1.53, "optB88-vdW": -1.44, "RPBE": -1.31}}]}]}, "competing_reactions": {"fastest_steps_of_each_reactant_and_ligand": {"WBr5*": [{"step": "WBr5* → WBr4* + Br*", "values": "as above"}, {"step": "WBr5* + SiI3* → WBr4* + SiBrI3*", "note": "Its top isn't a converged saddle, but is held where a learned potential's was.", "rev-vdW-DF2": [-0.29, 3.9, 5.5, 6.6], "r²SCAN+rVV10": [0.12, 1.13, 0.8, 2.9, 4.4], "optB88-vdW": [-0.25, 0.85, 3.8, 5.3, 6.5], "RPBE": [-0.07, 1.27, -0.7, 1.7, 3.3], "log10_prefactor": 12.8}, {"step": "WBr5* + Si* → WBr4* + SiBr*", "note": "In DFT further bonds parted beyond its top.", "rev-vdW-DF2": [-0.07, 0.85, 3.5, 5.1, 6.2], "r²SCAN+rVV10": [0.1, 3.6, 5.1, 6.3], "optB88-vdW": [-0.13, 3.5, 5.1, 6.2], "RPBE": [-0.06, 3.6, 5.1, 6.2], "bonds_at_the_saddle": "W–Br 3.26 Å, Br–Si 2.42 Å", "log10_prefactor": 12.5}, {"step": "WBr5* → WBr5(g)", "rev-vdW-DF2": [3.42, 3.42, -17.2, -11.1, -6.8], "r²SCAN+rVV10": [3.75, 3.75, -20.8, -14.1, -9.3], "optB88-vdW": [3.39, 3.39, -16.9, -10.8, -6.6], "RPBE": [1.75, 1.75, 0.5, 3.6, 5.7], "log10_prefactor": 18.9}], "SiH2I2*": [{"step": "SiH2I2* → SiH2I2(g)", "rev-vdW-DF2": [0.63, 0.63, 10.7, 11.7, 12.3], "r²SCAN+rVV10": [0.66, 0.66, 10.4, 11.4, 12.1], "optB88-vdW": [0.7, 0.7, 9.9, 11.0, 11.8], "RPBE": [-0.18, 0.0, 13.0, 13.1, 13.1], "log10_prefactor": 17.2}, {"step": "SiH2I2* → SiH2I* + I*", "rev-vdW-DF2": [-1.4, 0.16, 11.1, 11.4, 11.6], "r²SCAN+rVV10": [-1.54, 0.23, 10.4, 10.8, 11.1], "optB88-vdW": [-1.41, 0.21, 10.6, 10.9, 11.2], "RPBE": [-1.44, 0.33, 9.4, 9.9, 10.3], "bonds_at_the_saddle": "Si–I 2.55 Å", "log10_prefactor": 12.8}, {"step": "SiH2I2* → SiHI2* + H*", "rev-vdW-DF2": [-1.31, 0.18, 11.1, 11.3, 11.5], "r²SCAN+rVV10": [-1.46, 0.25, 10.4, 10.8, 11.1], "optB88-vdW": [-1.31, 0.22, 10.7, 11.0, 11.2], "RPBE": [-1.27, 0.28, 10.1, 10.5, 10.8], "bonds_at_the_saddle": "Si–H 1.58 Å", "log10_prefactor": 13.0}]}, "the_precursor_alone": {"about": "One dose and purge of the precursor on the clean face at 400 °C, in rev-vdW-DF2's simulation.", "gases_given_off_less_taken_up_per_nm2": {"WBr5(g)": -1400, "WBr4(g)": 1400, "Br2(g)": 700, "SiBr2(g)": 7.0, "SiBr4(g)": 3.0, "Br(g)": 0.2}, "left_on_each_nm2": {"Br*": 2.1, "WBr3*": 1.6}, "doubt": "For its gases to leave at 400 °C, the model's crowding has to weaken their binding: Br2's by at least 1.9 eV. On a real face they may stay, or react in another way.", "one_of_its_routes": "WBr5(g) → WBr4(g) + 1/2 Br2(g)", "steps": [{"step": "WBr5(g) → WBr5*", "values": "as above"}, {"step": "WBr5* → WBr4* + Br*", "values": "as above"}, {"step": "WBr4* → WBr4(g)", "rev-vdW-DF2": [3.27, 3.27, -15.7, -9.9, -5.8], "r²SCAN+rVV10": [3.07, 3.07, -13.7, -8.2, -4.3], "optB88-vdW": [3.21, 3.21, -15.1, -9.3, -5.3], "RPBE": [1.5, 1.5, 3.1, 5.7, 7.5], "log10_prefactor": 18.8}, {"step": "2 Br* → Br2(g)", "times": "1/2", "values": "as above"}]}, "by_thermodynamics": {"about": "Each reactant's most favourable overall reaction by itself or with the film, whatever its rate, among the calculated solids and this network's gases, by rev-vdW-DF2's free energy at 300 °C.", "WBr5": {"reaction": "5/8 WSi2(s) + WBr5(g) → 13/8 W(s) + 5/4 SiBr4(g)", "electronic energy, and free energy at 200, 300 and 400 °C with each gas at 1 bar, in eV": {"rev-vdW-DF2": [-1.98, -2.08, -2.09, -2.11], "r²SCAN+rVV10": [-2.08, -2.17, -2.19, -2.21], "optB88-vdW": [-1.98, -2.07, -2.09, -2.11], "RPBE": [-1.96, -2.05, -2.07, -2.09]}, "agreement": "The functionals agree on the sign at 300 °C, where they differ by up to 0.12 eV, or 6% of its mean size."}, "SiH2I2": {"reaction": "SiH2I2(g) → 1/2 Si(s) + 1/2 SiI4(g) + H2(g)", "electronic energy, and free energy at 200, 300 and 400 °C with each gas at 1 bar, in eV": {"rev-vdW-DF2": [-0.11, -0.29, -0.32, -0.35], "r²SCAN+rVV10": [-0.06, -0.24, -0.27, -0.3], "optB88-vdW": [-0.1, -0.27, -0.3, -0.34], "RPBE": [0.06, -0.11, -0.14, -0.17]}, "agreement": "The functionals agree on the sign at 300 °C, where they differ by up to 0.18 eV, or 70% of its mean size."}}, "decomposition_in_the_gas": {"method": "Single points in Gaussian bases in our DFT code, on PBE0-D3(BJ) structures, for the single steps that a search with the learned potential OrbMol-v2 found likeliest. Saddles have transition-state theory's rates, and bonds that break without one a ceiling, from rejoining at every collision. The rates are for 10 Pa of the vapour in 100 Pa of N2, and are forward ones alone, so less is lost where the products rejoin. Surfaces, chains and routes of several steps aren't counted, and can be far faster. Against 5 measured rates of silanes' and aluminium alkyls' eliminations at high pressure, the rates were off by a mean factor of 18.1 in ωB97M-V, 19.8 in PBE0-D3(BJ) and 86.0 in r²SCAN-D4. As free-energy barriers, in ωB97M-V, 8 differences between them of over 0.2 eV (0.68 on average) were 29% off, and 100% had the right sign. So ωB97M-V missed our pass mark (tenfold, with differences under 50% off and 85% right in sign). No transition metal's rate was checked, nor the slowing at low pressure. These rates aren't in the simulation.", "WBr5": {"fastest_at_400_°C": "WBr5 → WBr4 + Br", "log10 of a ceiling on the calculated channels' forward rate per second at 200, 300 and 400 °C": {"ωB97M-V": [-2.6, 0.2, 1.9], "PBE0-D3(BJ)": [-5.3, -1.8, 0.4], "r²SCAN-D4": [-6.3, -2.6, -0.2], "ωB97M(2)": [-5.9, -2.2, 0.1], "CCSD(T)": [-4.8, -1.4, 0.7]}}, "SiH2I2": {"fastest_at_400_°C": "SiH2I2 → SiHI + HI", "log10 of the calculated channels' forward rate per second at 200, 300 and 400 °C": {"ωB97M-V": [-13.2, -8.7, -5.7], "PBE0-D3(BJ)": [-14.2, -9.5, -6.2], "r²SCAN-D4": [-14.1, -9.3, -6.1], "ωB97M(2)": [-13.8, -9.3, -6.1], "CCSD(T)": [-13.5, -9.0, -5.8]}}}}, "simulated_growth": {"about": "Simulated every 25 °C. Growth is the metal's atoms a nm² in the last cycle, and counts from 0.15. It's unlimited, as in chemical vapour deposition, if it's over 30 or if a dose of the precursor by itself still deposits over a quarter as much after 200 to 1,900 s of it, on the shared steps, which lack any traps or routes that this cycle's add. That deposit may then still be changing, by tenfold or more. What one reactant deposits otherwise is named at about that share, and etching is a net loss of the metal. Such rates assume an endless supply of gas. Self-limited growth needn't be saturated, since the cycle may clear the residues that stop a reactant by itself. A window is where growth is self-limited, the metal's share of the deposit is within 9 at.% of the film's, the precursor doesn't go on depositing with its residues, and no foreign solid is named. One is named only if it's favoured at the end of every dose (in unlimited growth, of the precursor's), among the elements and the incomplete set of compounds, nearly all binary, that were calculated. The face also has to hold over one atom a nm² of each of its foreign elements, even if only in whole ligands, so a solid may be favoured within a window too. Of several, the one that gains most for each of its atoms is named, though another may be more stable. Where the cycles swing, and no solid passes that test in all of them, one that passes it in over half of them is named. All four functionals put every checked deposition from a halide, a carbonyl or RuO4 too far uphill, by about half of its enthalpy's mean size, so a lack of growth, or etching, may be false even where they agree.", "doubt": "Any metal from the precursor by itself grows at this compound face's rates, though it would soon cover the face, so such growth may be false. WBr4 (which is assumed to be as volatile as WCl4) leaves as fast as its vapour pressure in the model allows at 150 °C in rev-vdW-DF2; 200 °C in optB88-vdW. That rate is an upper bound, and the pressure can be several powers of ten off, so any etching, onset or end of growth there is unsure. At 400 °C in optB88-vdW the cycles don't settle, but swing, and their mean is given. Such swings need the model's uniform layer, and may not be real. In rev-vdW-DF2 at 400 °C a dose converts or removes nearly all of the main solid in the one layer within reach, so with a deeper reach it might go on. Near or below the simulated amounts of Br* and I*, DFT's layers rebuild the face or react, so their saturation is unsure, and a real face may go on reacting.", "rev-vdW-DF2": {"outcomes": {"50 to 250 °C": "no growth of WSi2", "275 °C": "etching", "300 to 350 °C": "self-limited growth, off the film's composition", "375 °C": "no growth of WSi2", "400 to 625 °C": "etching; a dose converts or removes nearly all of the main solid within reach, so the amounts may depend on that assumed depth", "650 °C": "unlimited growth"}, "°C": [100, 150, 200, 250, 300, 350, 400], "W in a cycle": [0, 0.005, -0.018, -0.048, 0.76, 0.88, -1.1], "Si in a cycle": [0, 0.013, -0.12, -0.097, 0, 0.065, -2.3], "W from the precursor alone": [0, 0, 0, -0.0084, -0.25, "etches all within reach", "etches all within reach"], "still_changing_in_the_last_cycle": "150 to 225 °C", "earlier_cycles_that_did_grow_where_the_last_doesn't,_if_ten_or_more": {"225 °C": 14}, "where_the_layer_swings_from_cycle_to_cycle_so_that_the_last_ones'_mean_is_given": "425 °C", "at_250_°C_where_the_cycles_give_no_growth": {"left_on_each_nm2": {"Br*": 4.7, "I*": 3.5, "WBr3*": 0.74, "WI3*": 0.69}, "most_limiting_step": "SiH2I2* → SiHI2* + H*, in the dose and purge of SiH2I2. Its barrier on the bare face is 0.18 eV. Made ten times faster both ways, it raises the growth a few cycles later from -0.048 to 0.2, the most of 28 tried that pile up no residue. Over the last 20 of 200 more cycles the mean growth is 0.2 with that haste, and -0.048 without."}}, "r²SCAN+rVV10": {"outcomes": {"50 to 275 °C": "no growth of WSi2", "300 to 400 °C": "etching", "425 to 650 °C": "etching; a dose converts or removes nearly all of the main solid within reach, so the amounts may depend on that assumed depth"}, "°C": [100, 150, 200, 250, 300, 350, 400], "W in a cycle": [0, 0, -0.012, -0.0051, -0.22, -0.61, -0.82], "Si in a cycle": [0, 0, -0.024, -0.011, -0.45, -1.2, -1.6], "W from the precursor alone": [0, 0, 0, 0, -0.023, "etches all within reach", "etches all within reach"], "still_changing_in_the_last_cycle": "150 and 200 to 275 °C", "where_the_film_loses_almost_only_Si,_which_can't_last": "125 °C", "at_275_°C_where_the_cycles_give_no_growth": {"left_on_each_nm2": {"Br*": 7.0, "WI3*": 1.7, "I*": 1.3, "WI2*": 0.13}}}, "optB88-vdW": {"outcomes": {"50 to 250 °C": "no growth of WSi2", "275 °C": "etching", "300 °C": "no growth of WSi2", "325 to 350 °C": "etching", "375 to 650 °C": "etching; a dose converts or removes nearly all of the main solid within reach, so the amounts may depend on that assumed depth"}, "°C": [100, 150, 200, 250, 300, 350, 400], "W in a cycle": [0, 0.022, 0, -0.049, -0.13, -0.83, -3.5], "Si in a cycle": [0.0076, -0.038, 0, -0.099, -0.26, -1.7, -7.0], "W from the precursor alone": [0, 0.0078, 0, -0.0086, -0.37, "etches all within reach", "etches all within reach"], "still_changing_in_the_last_cycle": "150 to 175 °C", "earlier_cycles_that_did_grow_where_the_last_doesn't,_if_ten_or_more": {"200 °C": 10}, "where_the_layer_swings_from_cycle_to_cycle_so_that_the_last_ones'_mean_is_given": "400 °C", "at_300_°C_where_the_cycles_give_no_growth": {"left_on_each_nm2": {"Br*": 4.8, "I*": 4.8, "H*": 1.1}}}, "RPBE": {"outcomes": {"50 to 325 °C": "no growth of WSi2", "350 to 650 °C": "unlimited growth, off the film's composition"}, "°C": [100, 150, 200, 250, 300, 350, 400], "W in a cycle": [0, 0, -0.025, -0.043, 0, 0.25, 0.68], "Si in a cycle": [-0.077, 0, -0.049, -0.085, 0, 0, 0], "W from the precursor alone": [0, 0, -0.0094, "etches all within reach", "etches all within reach", 0.25, 0.66], "still_changing_in_the_last_cycle": "100 °C", "where_the_film_loses_almost_only_Si,_which_can't_last": "75 °C", "at_325_°C_where_the_cycles_give_no_growth": {"left_on_each_nm2": {"Br*": 4.8, "I*": 2.5, "WBr*": 0.064}, "most_limiting_step": "2 Br* → Br2(g), in the dose and purge of WBr5. Its barrier on the bare face is 3.61 eV. Made ten times faster both ways, it raises the growth a few cycles later from 0.075 to 0.53, the most of 14 tried that pile up no residue. Over the last 20 of 200 more cycles the mean growth is 0.53 with that haste, and 0.075 without."}}, "rev-vdW-DF2, if every adsorbate crowds every other": {"50 to 250 °C": "no growth of WSi2", "275 to 375 °C": "etching", "400 to 625 °C": "etching; a dose converts or removes nearly all of the main solid within reach, so the amounts may depend on that assumed depth", "650 °C": "unlimited growth"}, "rev-vdW-DF2, if a metal atom can join or leave the film with one halogen, as at a kink": {"50 to 150 °C": "no growth of WSi2", "175 to 225 °C": "etching", "250 to 625 °C": "etching; a dose converts or removes nearly all of the main solid within reach, so the amounts may depend on that assumed depth", "650 °C": "unlimited growth"}}, "one_simulated_cycle": {"about": "Cycle 13 of rev-vdW-DF2's simulation at 325 °C, on each nm². Only the largest amounts are given.", "doses": [{"dose": "WBr5", "gases_given_off_less_taken_up": {"WBr5(g)": -280, "WBr4(g)": 280, "Br2(g)": 140, "HBr(g)": 0.83, "SiBr4(g)": 0.25, "SiBr2(g)": 0.061, "SiBr2I2(g)": 0.052}, "left_after_its_purge": {"I*": 4.6, "Br*": 1.9, "WBr3*": 1.8}, "change_in_solids": {"W(s)": -0.36, "WSi2(s)": -0.13, "W5Si3(s)": -0.055}}, {"dose": "SiH2I2", "gases_given_off_less_taken_up": {"SiH2I2(g)": -1.5, "HI(g)": 0.85, "HBr(g)": 0.79, "SiBrI3(g)": 0.54, "SiBr2(g)": 0.41, "H2(g)": 0.31, "SiBr2I2(g)": 0.14}, "left_after_its_purge": {"I*": 4.8, "Br*": 4.8, "H*": 0.83}, "change_in_solids": {"W(s)": 1.3, "WSi2(s)": 0.14, "W5Si3(s)": 0.058}}]}, "simulated_window_up_to_400_°C": {"rev-vdW-DF2": "none", "r²SCAN+rVV10": "none", "optB88-vdW": "none", "RPBE": "none", "agreement": "No functional has one.", "rev-vdW-DF2, if every adsorbate crowds every other": "none", "rev-vdW-DF2, if a metal atom can join or leave the film with one halogen, as at a kink": "none", "self-limited growth, without the window's other conditions": {"rev-vdW-DF2": "300 to 350 °C", "r²SCAN+rVV10": "none", "optB88-vdW": "none", "RPBE": "none"}}}